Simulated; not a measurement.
{"material": "amorphous La₁O₁.₂₉N₀.₁₄ on 4H-SiC", "family": "amorphous insulators on GaN and silicon carbide", "design": {"channel": "4H-SiC", "host": "La", "guest": "La", "share": 0.1, "nitrogen": 0.1}, "what": "one periodic stack of amorphous La₁O₁.₂₉N₀.₁₄ and 4H-SiC(0001), with two interfaces", "formula": "La34C120H24N6O54Si120", "method": "Quenched from the melt with the learned potential PET-MAD, and partly relaxed in r²SCAN with the channel's inner planes held. The barriers use this stack's line-up, HSE06 edges for the channel, and dielectric-dependent PBE0 edges for the vibrating glass. The channel is two mirrored halves, whose backs are capped with hydrogen and face each other across a gap.", "check_against_measurements": {"summary": "Barriers for holes were compared with 18 photoemission values from three groups, mostly of simple oxides on GaN. A change of insulator within one group's values was 0.63 eV off, against 1.03 eV for predicting no change, but among the metal oxides alone it was hardly better than predicting no change. Barriers for electrons failed the same check (1.6 eV off, no better than no change), and oxynitrides, the interface's own dipole and the other properties are unchecked.", "properties": {"barrier for holes": {"bar": "missed, with an error in a change of 0.63 eV, where 0.5 was allowed and predicting no change gives 1.03", "least_change_taken_as_resolved": "0.65 eV"}}, "failed": {"barrier for electrons": "an error in a change of 1.63 eV, against a bar of 0.50 and 1.60 for predicting no change"}}, "known_limit": "Against 12 measured cases on GaN and SiC, ten of this method's conduction edges were within about 0.8 eV, as often high as low. MgO's was about 3 eV too low, and that of an oxide of Al and Ti 1.5 eV too high. So a change in the barrier for electrons between insulators was no better than predicting none.", "caveats": ["By our own rule, a cell is partly crystallised if its cations' strongest Bragg peak is over half a perfect crystal's. Glassy ones have 0.15 to 0.4 of it, and some lie between.", "The hybrid's gaps of these glasses can miss those of real films by about 2 eV either way. Silica's is 9.9 eV against a measured 8.9 (Afanas'ev and Stesmans, 2000), and MgO's barriers on GaN are 2.3 eV for holes and 0.1 for electrons, against a measured 1.2 and 2.8 (Supardan and colleagues, 2019)."], "quench_ps": 13.8, "partly_crystallised": false, "strongest_bragg_peak_of_the_cations": 0.445, "barriers_ev": {"electrons": -0.265, "holes": 1.045}, "r2scan_gap_at_one_k_point_ev": 1.493, "largest_force_left_ev_angstrom": 0.194, "structure_from_learned_potential": {"lattice_angstrom": [[9.228, 5.328, 0.0], [-9.228, 5.328, 0.0], [0.0, 0.0, 46.233]], "sites_fractional": [["Si", 0.999, 0.5022, 0.5877], ["Si", 0.1642, 0.8296, 0.5925], ["Si", 0.0055, 0.001, 0.5942], ["Si", 0.1661, 0.3323, 0.5926], ["Si", 0.3262, 0.6604, 0.5928], ["Si", 0.3344, 0.1706, 0.5936], ["Si", 0.5038, 0.5053, 0.5938], ["Si", 0.6705, 0.8386, 0.5943], ["Si", 0.4959, 0.0003, 0.5962], ["Si", 0.6671, 0.337, 0.5932], ["Si", 0.8382, 0.673, 0.592], ["Si", 0.8336, 0.1722, 0.5967], ["C", 0.1669, 0.6676, 0.5775], ["C", 0.3315, 0.0009, 0.5801], ["C", 0.1677, 0.1679, 0.5792], ["C", 0.3338, 0.4987, 0.5793], ["C", 0.4978, 0.8322, 0.5809], ["C", 0.5008, 0.3369, 0.5796], ["C", 0.6689, 0.6709, 0.5795], ["C", 0.8375, 0.0053, 0.5809], ["C", 0.6657, 0.1675, 0.5807], ["C", 0.8321, 0.5024, 0.5782], ["C", 0.0027, 0.8362, 0.5784], ["C", 0.9998, 0.3336, 0.5792], ["Si", 0.167, 0.6671, 0.5374], ["Si", 0.3333, 0.0004, 0.5391], ["Si", 0.1667, 0.1665, 0.5385], ["Si", 0.3338, 0.4997, 0.5385], ["Si", 0.4998, 0.8335, 0.5394], ["Si", 0.4999, 0.3337, 0.5387], ["Si", 0.6667, 0.6676, 0.5387], ["Si", 0.834, 0.0013, 0.5395], ["Si", 0.6662, 0.1661, 0.5395], ["Si", 0.8329, 0.5001, 0.5377], ["Si", 0.0006, 0.8345, 0.5382], ["Si", 0.9994, 0.3327, 0.5382], ["C", 0.1667, 0.5, 0.5248], ["C", 0.3333, 0.8333, 0.5248], ["C", 0.1667, 1.0, 0.5248], ["C", 0.3333, 0.3333, 0.5248], ["C", 0.5, 0.6667, 0.5248], ["C", 0.5, 0.1667, 0.5248], ["C", 0.6667, 0.5, 0.5248], ["C", 0.8333, 0.8333, 0.5248], ["C", 0.6667, 1.0, 0.5248], ["C", 0.8333, 0.3333, 0.5248], ["C", 0.0, 0.6667, 0.5248], ["C", 0.0, 0.1667, 0.5248], ["Si", 0.1667, 0.5, 0.4838], ["Si", 0.3333, 0.8333, 0.4838], ["Si", 0.1667, 1.0, 0.4838], ["Si", 0.3333, 0.3333, 0.4838], ["Si", 0.5, 0.6667, 0.4838], ["Si", 0.5, 0.1667, 0.4838], ["Si", 0.6667, 0.5, 0.4838], ["Si", 0.8333, 0.8333, 0.4838], ["Si", 0.6667, 1.0, 0.4838], ["Si", 0.8333, 0.3333, 0.4838], ["Si", 0.0, 0.6667, 0.4838], ["Si", 0.0, 0.1667, 0.4838], ["C", 0.1667, 0.6667, 0.4702], ["C", 0.3333, 0.0, 0.4702], ["C", 0.1667, 0.1667, 0.4702], ["C", 0.3333, 0.5, 0.4702], ["C", 0.5, 0.8333, 0.4702], ["C", 0.5, 0.3333, 0.4702], ["C", 0.6667, 0.6667, 0.4702], ["C", 0.8333, 0.0, 0.4702], ["C", 0.6667, 0.1667, 0.4702], ["C", 0.8333, 0.5, 0.4702], ["C", 0.0, 0.8333, 0.4702], ["C", 0.0, 0.3333, 0.4702], ["Si", 0.1667, 0.6667, 0.4294], ["Si", 0.3333, 0.0, 0.4294], ["Si", 0.1667, 0.1667, 0.4294], ["Si", 0.3333, 0.5, 0.4294], ["Si", 0.5, 0.8333, 0.4294], ["Si", 0.5, 0.3333, 0.4294], ["Si", 0.6667, 0.6667, 0.4294], ["Si", 0.8333, 0.0, 0.4294], ["Si", 0.6667, 0.1667, 0.4294], ["Si", 0.8333, 0.5, 0.4294], ["Si", 0.0, 0.8333, 0.4294], ["Si", 0.0, 0.3333, 0.4294], ["C", 1.0, 0.5, 0.4159], ["C", 0.1667, 0.8333, 0.4159], ["C", 0.0, 0.0, 0.4159], ["C", 0.1667, 0.3333, 0.4159], ["C", 0.3333, 0.6667, 0.4159], ["C", 0.3333, 0.1667, 0.4159], ["C", 0.5, 0.5, 0.4159], ["C", 0.6667, 0.8333, 0.4159], ["C", 0.5, 1.0, 0.4159], ["C", 0.6667, 0.3333, 0.4159], ["C", 0.8333, 0.6667, 0.4159], ["C", 0.8333, 0.1667, 0.4159], ["Si", 1.0, 0.5, 0.3749], ["Si", 0.1667, 0.8333, 0.3749], ["Si", 0.0, 0.0, 0.3749], ["Si", 0.1667, 0.3333, 0.3749], ["Si", 0.3333, 0.6667, 0.3749], ["Si", 0.3333, 0.1667, 0.3749], ["Si", 0.5, 0.5, 0.3749], ["Si", 0.6667, 0.8333, 0.3749], ["Si", 0.5, 1.0, 0.3749], ["Si", 0.6667, 0.3333, 0.3749], ["Si", 0.8333, 0.6667, 0.3749], ["Si", 0.8333, 0.1667, 0.3749], ["C", 0.1667, 0.6667, 0.3613], ["C", 0.3333, 0.0, 0.3613], ["C", 0.1667, 0.1667, 0.3613], ["C", 0.3333, 0.5, 0.3613], ["C", 0.5, 0.8333, 0.3613], ["C", 0.5, 0.3333, 0.3613], ["C", 0.6667, 0.6667, 0.3613], ["C", 0.8333, 0.0, 0.3613], ["C", 0.6667, 0.1667, 0.3613], ["C", 0.8333, 0.5, 0.3613], ["C", 0.0, 0.8333, 0.3613], ["C", 0.0, 0.3333, 0.3613], ["H", 0.1667, 0.6667, 0.3381], ["H", 0.3333, 0.0, 0.3381], ["H", 0.1667, 0.1667, 0.3381], ["H", 0.3333, 0.5, 0.3381], ["H", 0.5, 0.8333, 0.3381], ["H", 0.5, 0.3333, 0.3381], ["H", 0.6667, 0.6667, 0.3381], ["H", 0.8333, 0.0, 0.3381], ["H", 0.6667, 0.1667, 0.3381], ["H", 0.8333, 0.5, 0.3381], ["H", 0.0, 0.8333, 0.3381], ["H", 0.0, 0.3333, 0.3381], ["Si", 0.9956, 0.4939, 0.0012], ["Si", 0.1694, 0.8305, 0.0005], ["Si", 0.9996, 0.0048, 0.9987], ["Si", 0.1642, 0.3328, 0.9984], ["Si", 0.3335, 0.665, 0.9991], ["Si", 0.3334, 0.1656, 0.9976], ["Si", 0.5018, 0.502, 0.9988], ["Si", 0.6716, 0.8313, 0.9998], ["Si", 0.4998, 0.9986, 0.9998], ["Si", 0.6685, 0.3398, 0.9994], ["Si", 0.8438, 0.6723, 0.0007], ["Si", 0.8264, 0.1655, 0.0017], ["C", 0.1663, 0.663, 0.0136], ["C", 0.3341, 0.0002, 0.0129], ["C", 0.1683, 0.1685, 0.0121], ["C", 0.333, 0.4987, 0.0124], ["C", 0.5019, 0.8319, 0.0127], ["C", 0.4982, 0.3335, 0.0123], ["C", 0.6701, 0.6652, 0.0133], ["C", 0.8332, 0.0002, 0.0136], ["C", 0.6621, 0.1688, 0.0139], ["C", 0.8342, 0.5017, 0.0143], ["C", 0.0062, 0.8405, 0.0135], ["C", 0.9988, 0.3296, 0.014], ["Si", 0.1668, 0.6661, 0.0544], ["Si", 0.3335, 0.0005, 0.0541], ["Si", 0.1672, 0.1671, 0.0537], ["Si", 0.3331, 0.4995, 0.0539], ["Si", 0.5003, 0.833, 0.054], ["Si", 0.4993, 0.3332, 0.0538], ["Si", 0.667, 0.6661, 0.0543], ["Si", 0.8335, 0.9998, 0.0545], ["Si", 0.6654, 0.1672, 0.0546], ["Si", 0.8331, 0.5001, 0.0547], ["Si", 0.0013, 0.8351, 0.0544], ["Si", 0.0002, 0.3326, 0.0546], ["C", 0.1667, 0.5, 0.068], ["C", 0.3333, 0.8333, 0.068], ["C", 0.1667, 1.0, 0.068], ["C", 0.3333, 0.3333, 0.068], ["C", 0.5, 0.6667, 0.068], ["C", 0.5, 0.1667, 0.068], ["C", 0.6667, 0.5, 0.068], ["C", 0.8333, 0.8333, 0.068], ["C", 0.6667, 1.0, 0.068], ["C", 0.8333, 0.3333, 0.068], ["C", 0.0, 0.6667, 0.068], ["C", 0.0, 0.1667, 0.068], ["Si", 0.1667, 0.5, 0.1089], ["Si", 0.3333, 0.8333, 0.1089], ["Si", 0.1667, 1.0, 0.1089], ["Si", 0.3333, 0.3333, 0.1089], ["Si", 0.5, 0.6667, 0.1089], ["Si", 0.5, 0.1667, 0.1089], ["Si", 0.6667, 0.5, 0.1089], ["Si", 0.8333, 0.8333, 0.1089], ["Si", 0.6667, 1.0, 0.1089], ["Si", 0.8333, 0.3333, 0.1089], ["Si", 0.0, 0.6667, 0.1089], ["Si", 0.0, 0.1667, 0.1089], ["C", 0.1667, 0.6667, 0.1226], ["C", 0.3333, 0.0, 0.1226], ["C", 0.1667, 0.1667, 0.1226], ["C", 0.3333, 0.5, 0.1226], ["C", 0.5, 0.8333, 0.1226], ["C", 0.5, 0.3333, 0.1226], ["C", 0.6667, 0.6667, 0.1226], ["C", 0.8333, 0.0, 0.1226], ["C", 0.6667, 0.1667, 0.1226], ["C", 0.8333, 0.5, 0.1226], ["C", 0.0, 0.8333, 0.1226], ["C", 0.0, 0.3333, 0.1226], ["Si", 0.1667, 0.6667, 0.1634], ["Si", 0.3333, 0.0, 0.1634], ["Si", 0.1667, 0.1667, 0.1634], ["Si", 0.3333, 0.5, 0.1634], ["Si", 0.5, 0.8333, 0.1634], ["Si", 0.5, 0.3333, 0.1634], ["Si", 0.6667, 0.6667, 0.1634], ["Si", 0.8333, 0.0, 0.1634], ["Si", 0.6667, 0.1667, 0.1634], ["Si", 0.8333, 0.5, 0.1634], ["Si", 0.0, 0.8333, 0.1634], ["Si", 0.0, 0.3333, 0.1634], ["C", 1.0, 0.5, 0.1769], ["C", 0.1667, 0.8333, 0.1769], ["C", 0.0, 0.0, 0.1769], ["C", 0.1667, 0.3333, 0.1769], ["C", 0.3333, 0.6667, 0.1769], ["C", 0.3333, 0.1667, 0.1769], ["C", 0.5, 0.5, 0.1769], ["C", 0.6667, 0.8333, 0.1769], ["C", 0.5, 1.0, 0.1769], ["C", 0.6667, 0.3333, 0.1769], ["C", 0.8333, 0.6667, 0.1769], ["C", 0.8333, 0.1667, 0.1769], ["Si", 1.0, 0.5, 0.2178], ["Si", 0.1667, 0.8333, 0.2178], ["Si", 0.0, 0.0, 0.2178], ["Si", 0.1667, 0.3333, 0.2178], ["Si", 0.3333, 0.6667, 0.2178], ["Si", 0.3333, 0.1667, 0.2178], ["Si", 0.5, 0.5, 0.2178], ["Si", 0.6667, 0.8333, 0.2178], ["Si", 0.5, 1.0, 0.2178], ["Si", 0.6667, 0.3333, 0.2178], ["Si", 0.8333, 0.6667, 0.2178], ["Si", 0.8333, 0.1667, 0.2178], ["C", 0.1667, 0.6667, 0.2315], ["C", 0.3333, 0.0, 0.2315], ["C", 0.1667, 0.1667, 0.2315], ["C", 0.3333, 0.5, 0.2315], ["C", 0.5, 0.8333, 0.2315], ["C", 0.5, 0.3333, 0.2315], ["C", 0.6667, 0.6667, 0.2315], ["C", 0.8333, 0.0, 0.2315], ["C", 0.6667, 0.1667, 0.2315], ["C", 0.8333, 0.5, 0.2315], ["C", 0.0, 0.8333, 0.2315], ["C", 0.0, 0.3333, 0.2315], ["H", 0.1667, 0.6667, 0.2546], ["H", 0.3333, 0.0, 0.2546], ["H", 0.1667, 0.1667, 0.2546], ["H", 0.3333, 0.5, 0.2546], ["H", 0.5, 0.8333, 0.2546], ["H", 0.5, 0.3333, 0.2546], ["H", 0.6667, 0.6667, 0.2546], ["H", 0.8333, 0.0, 0.2546], ["H", 0.6667, 0.1667, 0.2546], ["H", 0.8333, 0.5, 0.2546], ["H", 0.0, 0.8333, 0.2546], ["H", 0.0, 0.3333, 0.2546], ["La", 0.1231, 0.6018, 0.933], ["O", 0.8587, 0.4531, 0.6783], ["La", 0.7153, 0.592, 0.9317], ["O", 0.1605, 0.8949, 0.7107], ["La", 0.6435, 0.001, 0.73], ["O", 0.1553, 0.3312, 0.9622], ["La", 0.326, 0.3568, 0.6622], ["O", 0.1534, 0.8043, 0.6274], ["O", 0.2903, 0.3587, 0.8737], ["N", 0.8621, 0.1871, 0.7058], ["O", 0.5971, 0.1944, 0.7459], ["N", 0.4292, 0.2296, 0.8111], ["La", 0.6819, 0.0321, 0.8589], ["O", 0.3325, 0.1796, 0.629], ["La", 0.5594, 0.6384, 0.7253], ["N", 0.4168, 0.3978, 0.7459], ["O", 0.5097, 0.5136, 0.6293], ["O", 0.9585, 0.8182, 0.782], ["La", 0.95, 0.8682, 0.7327], ["O", 0.2346, 0.5055, 0.6892], ["La", 0.0943, 0.2957, 0.7271], ["La", 0.3323, 0.4174, 0.926], ["O", 0.5272, 0.3752, 0.9068], ["La", 0.139, 0.3449, 0.8361], ["O", 0.9974, 0.3857, 0.9034], ["La", 0.7202, 0.5548, 0.6624], ["La", 0.0443, 0.4523, 0.6522], ["La", 0.1935, 0.0242, 0.7976], ["O", 0.0587, 0.0921, 0.8279], ["O", 0.4525, 0.955, 0.695], ["N", 0.8453, 0.1953, 0.6337], ["La", 0.4745, 0.7987, 0.658], ["O", 0.6344, 0.0006, 0.7894], ["O", 0.3204, 0.0211, 0.8988], ["O", 0.8024, 0.1613, 0.9668], ["O", 0.3477, 0.6349, 0.9037], ["La", 0.2365, 0.7838, 0.8685], ["O", 0.7578, 0.4545, 0.7812], ["O", 0.73, 0.8424, 0.8361], ["N", 0.4552, 0.8339, 0.8492], ["O", 0.874, 0.6895, 0.9659], ["La", 0.4195, 0.7775, 0.7968], ["O", 0.2937, 0.6337, 0.6274], ["La", 0.8694, 0.4246, 0.8653], ["La", 0.5456, 0.1782, 0.9318], ["O", 0.4351, 0.7465, 0.7455], ["O", 0.8255, 0.5937, 0.8418], ["O", 0.4966, 0.9923, 0.9641], ["O", 0.9981, 0.0181, 0.9628], ["O", 0.7313, 0.8408, 0.7526], ["La", 0.2378, 0.9761, 0.6593], ["O", 0.1634, 0.1674, 0.6926], ["La", 0.8802, 0.0334, 0.6625], ["La", 0.4083, 0.2192, 0.8643], ["La", 0.2296, 0.7312, 0.7278], ["O", 0.5135, 0.3111, 0.6858], ["O", 0.011, 0.7249, 0.902], ["O", 0.6785, 0.8478, 0.6295], ["O", 0.3324, 0.6608, 0.9634], ["O", 0.6707, 0.3571, 0.964], ["O", 0.778, 0.6278, 0.7159], ["La", 0.5376, 0.8338, 0.9328], ["O", 0.6756, 0.3582, 0.6281], ["O", 0.1275, 0.8578, 0.8363], ["La", 0.1279, 0.9443, 0.9343], ["O", 0.6284, 0.2254, 0.8577], ["O", 0.0232, 0.9978, 0.6292], ["O", 0.9808, 0.4734, 0.9664], ["O", 0.692, 0.0655, 0.9088], ["O", 0.1578, 0.3298, 0.628], ["O", 0.8747, 0.2466, 0.8314], ["La", 0.4975, 0.6428, 0.8626], ["O", 0.8511, 0.6779, 0.6266], ["O", 0.237, 0.8146, 0.7775], ["La", 0.8485, 0.9812, 0.7944], ["O", 0.6889, 0.7455, 0.8982], ["La", 0.93, 0.1785, 0.9314], ["La", 0.6464, 0.1901, 0.6633], ["La", 0.8056, 0.4203, 0.7292], ["O", 0.3826, 0.5419, 0.8165], ["O", 0.5055, 0.5106, 0.9627], ["La", 0.9927, 0.6321, 0.7982], ["O", 0.667, 0.8393, 0.6908], ["O", 0.6835, 0.8237, 0.9645], ["O", 0.0622, 0.0993, 0.7594], ["O", 0.3316, 0.1567, 0.9614], ["O", 0.0961, 0.5558, 0.8403], ["O", 0.0367, 0.518, 0.7483], ["La", 0.3853, 0.1853, 0.7259], ["La", 0.6479, 0.2209, 0.7997], ["N", 0.4837, 0.9976, 0.6329], ["La", 0.5229, 0.4581, 0.7908], ["La", 0.907, 0.8138, 0.8595], ["O", 0.1765, 0.8189, 0.9648]]}, "structure_after_r2scan": {"lattice_angstrom": [[9.228, 5.328, 0.0], [-9.228, 5.328, 0.0], [0.0, 0.0, 46.233]], "sites_fractional": [["Si", 0.9977, 0.5, 0.5827], ["Si", 0.1615, 0.8274, 0.5924], ["Si", 0.0047, 0.9987, 0.5938], ["Si", 0.1678, 0.3301, 0.5923], ["Si", 0.3244, 0.6564, 0.5925], ["Si", 0.3328, 0.1662, 0.5935], ["Si", 0.502, 0.5022, 0.5942], ["Si", 0.6702, 0.8357, 0.5937], ["Si", 0.4938, 0.9954, 0.5962], ["Si", 0.664, 0.332, 0.5933], ["Si", 0.8365, 0.671, 0.5926], ["Si", 0.8315, 0.1672, 0.5967], ["C", 0.1657, 0.6658, 0.5773], ["C", 0.3302, 0.9973, 0.5802], ["C", 0.1672, 0.1656, 0.579], ["C", 0.3335, 0.4967, 0.5791], ["C", 0.4964, 0.8287, 0.581], ["C", 0.4995, 0.334, 0.5799], ["C", 0.6676, 0.6676, 0.5797], ["C", 0.8367, 0.0031, 0.5806], ["C", 0.6643, 0.1641, 0.581], ["C", 0.8303, 0.4996, 0.5787], ["C", 0.0004, 0.833, 0.5784], ["C", 0.9992, 0.3322, 0.5798], ["Si", 0.1675, 0.6677, 0.5367], ["Si", 0.3329, 0.0, 0.5391], ["Si", 0.1672, 0.1662, 0.5385], ["Si", 0.3345, 0.4994, 0.5385], ["Si", 0.4996, 0.8325, 0.5394], ["Si", 0.4993, 0.3329, 0.5389], ["Si", 0.6666, 0.6672, 0.5388], ["Si", 0.8336, 0.0006, 0.5394], ["Si", 0.6654, 0.1649, 0.5396], ["Si", 0.8318, 0.4999, 0.5372], ["Si", 0.0001, 0.8342, 0.5382], ["Si", 0.9994, 0.3319, 0.5376], ["C", 0.1667, 0.5, 0.5248], ["C", 0.3333, 0.8333, 0.5248], ["C", 0.1667, 1.0, 0.5248], ["C", 0.3333, 0.3333, 0.5248], ["C", 0.5, 0.6667, 0.5248], ["C", 0.5, 0.1667, 0.5248], ["C", 0.6667, 0.5, 0.5248], ["C", 0.8333, 0.8333, 0.5248], ["C", 0.6667, 1.0, 0.5248], ["C", 0.8333, 0.3333, 0.5248], ["C", 0.0, 0.6667, 0.5248], ["C", 0.0, 0.1667, 0.5248], ["Si", 0.1667, 0.5, 0.4838], ["Si", 0.3333, 0.8333, 0.4838], ["Si", 0.1667, 1.0, 0.4838], ["Si", 0.3333, 0.3333, 0.4838], ["Si", 0.5, 0.6667, 0.4838], ["Si", 0.5, 0.1667, 0.4838], ["Si", 0.6667, 0.5, 0.4838], ["Si", 0.8333, 0.8333, 0.4838], ["Si", 0.6667, 1.0, 0.4838], ["Si", 0.8333, 0.3333, 0.4838], ["Si", 0.0, 0.6667, 0.4838], ["Si", 0.0, 0.1667, 0.4838], ["C", 0.1667, 0.6667, 0.4702], ["C", 0.3333, 0.0, 0.4702], ["C", 0.1667, 0.1667, 0.4702], ["C", 0.3333, 0.5, 0.4702], ["C", 0.5, 0.8333, 0.4702], ["C", 0.5, 0.3333, 0.4702], ["C", 0.6667, 0.6667, 0.4702], ["C", 0.8333, 0.0, 0.4702], ["C", 0.6667, 0.1667, 0.4702], ["C", 0.8333, 0.5, 0.4702], ["C", 0.0, 0.8333, 0.4702], ["C", 0.0, 0.3333, 0.4702], ["Si", 0.1667, 0.6667, 0.4294], ["Si", 0.3333, 0.0, 0.4294], ["Si", 0.1667, 0.1667, 0.4294], ["Si", 0.3333, 0.5, 0.4294], ["Si", 0.5, 0.8333, 0.4294], ["Si", 0.5, 0.3333, 0.4294], ["Si", 0.6667, 0.6667, 0.4294], ["Si", 0.8333, 0.0, 0.4294], ["Si", 0.6667, 0.1667, 0.4294], ["Si", 0.8333, 0.5, 0.4294], ["Si", 0.0, 0.8333, 0.4294], ["Si", 0.0, 0.3333, 0.4294], ["C", 1.0, 0.5, 0.4159], ["C", 0.1667, 0.8333, 0.4159], ["C", 0.0, 0.0, 0.4159], ["C", 0.1667, 0.3333, 0.4159], ["C", 0.3333, 0.6667, 0.4159], ["C", 0.3333, 0.1667, 0.4159], ["C", 0.5, 0.5, 0.4159], ["C", 0.6667, 0.8333, 0.4159], ["C", 0.5, 1.0, 0.4159], ["C", 0.6667, 0.3333, 0.4159], ["C", 0.8333, 0.6667, 0.4159], ["C", 0.8333, 0.1667, 0.4159], ["Si", 1.0, 0.5, 0.3749], ["Si", 0.1667, 0.8333, 0.3749], ["Si", 0.0, 0.0, 0.3749], ["Si", 0.1667, 0.3333, 0.3749], ["Si", 0.3333, 0.6667, 0.3749], ["Si", 0.3333, 0.1667, 0.3749], ["Si", 0.5, 0.5, 0.3749], ["Si", 0.6667, 0.8333, 0.3749], ["Si", 0.5, 1.0, 0.3749], ["Si", 0.6667, 0.3333, 0.3749], ["Si", 0.8333, 0.6667, 0.3749], ["Si", 0.8333, 0.1667, 0.3749], ["C", 0.1667, 0.6667, 0.3613], ["C", 0.3333, 0.0, 0.3613], ["C", 0.1667, 0.1667, 0.3613], ["C", 0.3333, 0.5, 0.3613], ["C", 0.5, 0.8333, 0.3613], ["C", 0.5, 0.3333, 0.3613], ["C", 0.6667, 0.6667, 0.3613], ["C", 0.8333, 0.0, 0.3613], ["C", 0.6667, 0.1667, 0.3613], ["C", 0.8333, 0.5, 0.3613], ["C", 0.0, 0.8333, 0.3613], ["C", 0.0, 0.3333, 0.3613], ["H", 0.1667, 0.6667, 0.3381], ["H", 0.3333, 0.0, 0.3381], ["H", 0.1667, 0.1667, 0.3381], ["H", 0.3333, 0.5, 0.3381], ["H", 0.5, 0.8333, 0.3381], ["H", 0.5, 0.3333, 0.3381], ["H", 0.6667, 0.6667, 0.3381], ["H", 0.8333, 0.0, 0.3381], ["H", 0.6667, 0.1667, 0.3381], ["H", 0.8333, 0.5, 0.3381], ["H", 0.0, 0.8333, 0.3381], ["H", 0.0, 0.3333, 0.3381], ["Si", 0.9943, 0.499, 0.0016], ["Si", 0.1702, 0.8301, 0.0015], ["Si", 0.0025, 0.003, 0.9992], ["Si", 0.1629, 0.3329, 0.9983], ["Si", 0.3304, 0.6635, 0.0002], ["Si", 0.3336, 0.1646, 0.9977], ["Si", 0.5028, 0.5029, 0.998], ["Si", 0.6744, 0.8375, 0.0004], ["Si", 0.499, 0.9932, 0.0006], ["Si", 0.6654, 0.3335, 0.9991], ["Si", 0.8388, 0.6718, 0.0001], ["Si", 0.8298, 0.1695, 0.0012], ["C", 0.1654, 0.6634, 0.0146], ["C", 0.3348, 0.0003, 0.0133], ["C", 0.1687, 0.1686, 0.012], ["C", 0.3331, 0.4976, 0.0122], ["C", 0.5012, 0.8291, 0.0137], ["C", 0.4985, 0.3337, 0.0119], ["C", 0.6689, 0.6675, 0.0129], ["C", 0.8373, 0.0046, 0.0137], ["C", 0.6626, 0.1658, 0.0138], ["C", 0.8296, 0.5005, 0.0139], ["C", 0.0044, 0.8371, 0.0135], ["C", 0.9994, 0.3338, 0.0137], ["Si", 0.1665, 0.6658, 0.0549], ["Si", 0.3337, 0.0007, 0.0542], ["Si", 0.1673, 0.1673, 0.0537], ["Si", 0.3333, 0.499, 0.0537], ["Si", 0.5002, 0.8322, 0.0544], ["Si", 0.4994, 0.3333, 0.0536], ["Si", 0.6665, 0.6661, 0.054], ["Si", 0.8344, 0.0009, 0.0545], ["Si", 0.6656, 0.1667, 0.0545], ["Si", 0.8319, 0.4999, 0.0545], ["Si", 0.0008, 0.8343, 0.0544], ["Si", 0.0003, 0.3333, 0.0545], ["C", 0.1667, 0.5, 0.068], ["C", 0.3333, 0.8333, 0.068], ["C", 0.1667, 1.0, 0.068], ["C", 0.3333, 0.3333, 0.068], ["C", 0.5, 0.6667, 0.068], ["C", 0.5, 0.1667, 0.068], ["C", 0.6667, 0.5, 0.068], ["C", 0.8333, 0.8333, 0.068], ["C", 0.6667, 1.0, 0.068], ["C", 0.8333, 0.3333, 0.068], ["C", 0.0, 0.6667, 0.068], ["C", 0.0, 0.1667, 0.068], ["Si", 0.1667, 0.5, 0.1089], ["Si", 0.3333, 0.8333, 0.1089], ["Si", 0.1667, 1.0, 0.1089], ["Si", 0.3333, 0.3333, 0.1089], ["Si", 0.5, 0.6667, 0.1089], ["Si", 0.5, 0.1667, 0.1089], ["Si", 0.6667, 0.5, 0.1089], ["Si", 0.8333, 0.8333, 0.1089], ["Si", 0.6667, 1.0, 0.1089], ["Si", 0.8333, 0.3333, 0.1089], ["Si", 0.0, 0.6667, 0.1089], ["Si", 0.0, 0.1667, 0.1089], ["C", 0.1667, 0.6667, 0.1226], ["C", 0.3333, 0.0, 0.1226], ["C", 0.1667, 0.1667, 0.1226], ["C", 0.3333, 0.5, 0.1226], ["C", 0.5, 0.8333, 0.1226], ["C", 0.5, 0.3333, 0.1226], ["C", 0.6667, 0.6667, 0.1226], ["C", 0.8333, 0.0, 0.1226], ["C", 0.6667, 0.1667, 0.1226], ["C", 0.8333, 0.5, 0.1226], ["C", 0.0, 0.8333, 0.1226], ["C", 0.0, 0.3333, 0.1226], ["Si", 0.1667, 0.6667, 0.1634], ["Si", 0.3333, 0.0, 0.1634], ["Si", 0.1667, 0.1667, 0.1634], ["Si", 0.3333, 0.5, 0.1634], ["Si", 0.5, 0.8333, 0.1634], ["Si", 0.5, 0.3333, 0.1634], ["Si", 0.6667, 0.6667, 0.1634], ["Si", 0.8333, 0.0, 0.1634], ["Si", 0.6667, 0.1667, 0.1634], ["Si", 0.8333, 0.5, 0.1634], ["Si", 0.0, 0.8333, 0.1634], ["Si", 0.0, 0.3333, 0.1634], ["C", 1.0, 0.5, 0.1769], ["C", 0.1667, 0.8333, 0.1769], ["C", 0.0, 0.0, 0.1769], ["C", 0.1667, 0.3333, 0.1769], ["C", 0.3333, 0.6667, 0.1769], ["C", 0.3333, 0.1667, 0.1769], ["C", 0.5, 0.5, 0.1769], ["C", 0.6667, 0.8333, 0.1769], ["C", 0.5, 1.0, 0.1769], ["C", 0.6667, 0.3333, 0.1769], ["C", 0.8333, 0.6667, 0.1769], ["C", 0.8333, 0.1667, 0.1769], ["Si", 1.0, 0.5, 0.2178], ["Si", 0.1667, 0.8333, 0.2178], ["Si", 0.0, 0.0, 0.2178], ["Si", 0.1667, 0.3333, 0.2178], ["Si", 0.3333, 0.6667, 0.2178], ["Si", 0.3333, 0.1667, 0.2178], ["Si", 0.5, 0.5, 0.2178], ["Si", 0.6667, 0.8333, 0.2178], ["Si", 0.5, 1.0, 0.2178], ["Si", 0.6667, 0.3333, 0.2178], ["Si", 0.8333, 0.6667, 0.2178], ["Si", 0.8333, 0.1667, 0.2178], ["C", 0.1667, 0.6667, 0.2315], ["C", 0.3333, 0.0, 0.2315], ["C", 0.1667, 0.1667, 0.2315], ["C", 0.3333, 0.5, 0.2315], ["C", 0.5, 0.8333, 0.2315], ["C", 0.5, 0.3333, 0.2315], ["C", 0.6667, 0.6667, 0.2315], ["C", 0.8333, 0.0, 0.2315], ["C", 0.6667, 0.1667, 0.2315], ["C", 0.8333, 0.5, 0.2315], ["C", 0.0, 0.8333, 0.2315], ["C", 0.0, 0.3333, 0.2315], ["H", 0.1667, 0.6667, 0.2546], ["H", 0.3333, 0.0, 0.2546], ["H", 0.1667, 0.1667, 0.2546], ["H", 0.3333, 0.5, 0.2546], ["H", 0.5, 0.8333, 0.2546], ["H", 0.5, 0.3333, 0.2546], ["H", 0.6667, 0.6667, 0.2546], ["H", 0.8333, 0.0, 0.2546], ["H", 0.6667, 0.1667, 0.2546], ["H", 0.8333, 0.5, 0.2546], ["H", 0.0, 0.8333, 0.2546], ["H", 0.0, 0.3333, 0.2546], ["La", 0.1146, 0.5195, 0.9322], ["O", 0.8564, 0.4391, 0.6782], ["La", 0.7322, 0.5361, 0.9301], ["O", 0.1525, 0.8711, 0.7123], ["La", 0.6238, 0.9641, 0.7296], ["O", 0.1516, 0.3317, 0.9619], ["La", 0.3172, 0.3349, 0.6618], ["O", 0.1492, 0.7968, 0.6272], ["O", 0.2798, 0.3045, 0.8741], ["N", 0.8476, 0.1483, 0.7064], ["O", 0.5806, 0.1569, 0.745], ["N", 0.4117, 0.1863, 0.81], ["La", 0.6573, 0.978, 0.8586], ["O", 0.3311, 0.1691, 0.6291], ["La", 0.5487, 0.6051, 0.7263], ["N", 0.3997, 0.3656, 0.7465], ["O", 0.5035, 0.5086, 0.6301], ["O", 0.9438, 0.7824, 0.7814], ["La", 0.9348, 0.8471, 0.7314], ["O", 0.2085, 0.4735, 0.6886], ["La", 0.0802, 0.2693, 0.7274], ["La", 0.3319, 0.3436, 0.929], ["O", 0.5286, 0.3271, 0.9055], ["La", 0.1205, 0.2955, 0.8385], ["O", 0.9701, 0.3101, 0.901], ["La", 0.715, 0.5419, 0.6627], ["La", 0.0421, 0.4424, 0.6519], ["La", 0.1748, 0.9797, 0.7967], ["O", 0.0406, 0.0421, 0.8296], ["O", 0.438, 0.9193, 0.6938], ["N", 0.846, 0.189, 0.6337], ["La", 0.4739, 0.7792, 0.6566], ["O", 0.6079, 0.9541, 0.792], ["O", 0.2892, 0.9706, 0.8994], ["O", 0.8165, 0.1773, 0.9661], ["O", 0.3421, 0.565, 0.9067], ["La", 0.2122, 0.7342, 0.8692], ["O", 0.7413, 0.4149, 0.7805], ["O", 0.7101, 0.791, 0.835], ["N", 0.4317, 0.7767, 0.8515], ["O", 0.8575, 0.6901, 0.9647], ["La", 0.3982, 0.7281, 0.7979], ["O", 0.2845, 0.6269, 0.627], ["La", 0.8501, 0.3723, 0.8647], ["La", 0.5298, 0.1301, 0.9321], ["O", 0.4173, 0.71, 0.7455], ["O", 0.812, 0.5458, 0.841], ["O", 0.4954, 0.9718, 0.9655], ["O", 0.0076, 0.0087, 0.963], ["O", 0.717, 0.813, 0.753], ["La", 0.2476, 0.9629, 0.6597], ["O", 0.155, 0.1429, 0.6924], ["La", 0.8776, 0.0169, 0.6619], ["La", 0.3858, 0.1608, 0.8634], ["La", 0.213, 0.6978, 0.7278], ["O", 0.5072, 0.294, 0.6865], ["O", 0.9844, 0.6463, 0.9028], ["O", 0.6804, 0.8454, 0.629], ["O", 0.3208, 0.6549, 0.9647], ["O", 0.6599, 0.333, 0.9633], ["O", 0.7696, 0.6014, 0.7171], ["La", 0.5209, 0.7694, 0.9345], ["O", 0.6737, 0.3515, 0.6282], ["O", 0.1197, 0.8185, 0.8366], ["La", 0.0873, 0.8789, 0.9344], ["O", 0.6076, 0.1706, 0.856], ["O", 0.0234, 0.9957, 0.6288], ["O", 0.9758, 0.495, 0.9667], ["O", 0.6571, 0.0021, 0.9089], ["O", 0.159, 0.3256, 0.6276], ["O", 0.857, 0.1929, 0.8297], ["La", 0.4805, 0.5869, 0.8644], ["O", 0.8473, 0.6719, 0.6274], ["O", 0.2205, 0.7717, 0.7781], ["La", 0.8328, 0.9477, 0.7952], ["O", 0.6933, 0.6964, 0.8975], ["La", 0.8887, 0.1015, 0.9325], ["La", 0.646, 0.1775, 0.6622], ["La", 0.7868, 0.3888, 0.7291], ["O", 0.3611, 0.4924, 0.8179], ["O", 0.5107, 0.5119, 0.9615], ["La", 0.9751, 0.5907, 0.7974], ["O", 0.6569, 0.7957, 0.6899], ["O", 0.6984, 0.8524, 0.9653], ["O", 0.0449, 0.0705, 0.7603], ["O", 0.3334, 0.1578, 0.9614], ["O", 0.076, 0.5061, 0.8403], ["O", 0.0196, 0.4793, 0.7477], ["La", 0.3697, 0.1574, 0.7259], ["La", 0.6315, 0.1793, 0.7995], ["N", 0.4807, 0.9874, 0.6331], ["La", 0.5037, 0.4159, 0.7913], ["La", 0.8855, 0.7656, 0.8582], ["O", 0.1801, 0.8173, 0.9662]]}, "definitions": "The barrier for holes is the channel's valence edge less the insulator's, and that for electrons is the insulator's conduction edge less the channel's. By our own rule, the glass's valence edge passes over one filled level for every 20 anions, which in oxides usually puts it 0.2 to 0.7 eV under the highest, and with nitrogen can put it further. Its conduction edge passes over up to as many empty levels that are spread over fewer than ten atoms.", "run_times": ["r²SCAN and HSE06 on the channel's crystal (8 atoms): 8 s on 16 vCPUs (Intel Xeon).", "melt, quench and vibrations of the glass with PET-MAD, 6 runs (90 atoms): 1,530 to 3,086 s each on 4 vCPUs (AMD EPYC).", "r²SCAN relaxation of the glass in the DFT code, 6 runs (90 atoms): 169 to 448 s each on 16 vCPUs (AMD EPYC, Intel Xeon).", "levels of the glass in the DFT code, once with HSE06 and twice with dielectric-dependent PBE0, 6 runs (90 atoms): 265 to 980 s each on 16 vCPUs (AMD EPYC, Intel Xeon).", "melt and quench of the insulator on the channel with PET-MAD, 10 runs (262 atoms): 1,226 to 5,669 s each on 16 vCPUs (AMD EPYC, Intel Xeon).", "r²SCAN relaxation of the stack in the DFT code, 10 runs (358 atoms): 245 to 482 s each on 16 vCPUs (AMD EPYC, Intel Xeon)."]}